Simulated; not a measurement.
{"film": "fluorosilicate glass (SiOF) with 7% F", "gas": "He", "method": "Plane-wave PAW DFT in VASP 6.6.1, at Γ, in fixed periodic cells with one neutral molecule or atom of the gas. The learned potential PET-MAD-S 1.6, with D3, proposed the sites and paths, and chose the optimiser's steps. Any structure here was then relaxed on r²SCAN+rVV10's own forces, with a cutoff of 400 eV and VASP's standard PAW datasets for most non-metals. Those settings also gave the vibrations, and leave multiple bonds such as N₂'s about 1% too long. Energies are single points at those structures, with more accurate datasets and a cutoff of 600 eV, in r²SCAN+rVV10, rev-vdW-DF2, PBE0-D3(BJ) and r²SCAN. The last lacks long-range dispersion, and any of them may prefer another site or path than the first's. Spin is assumed to be absent. Energies have no zero-point or thermal term, unless they say so.", "cells": "The film is modelled by 5 periodic cells, with no surface, which were chosen from 12 for a low energy and a wide gap. Each was built from chosen groups, with no dangling bond, by Wooten, Winer and Weaire's bond switching on our own rough springs, at a chosen 2.1 g/cm³, so its chemistry is assumed, and a deposited film has more defects. The learned potential PET-MAD-S 1.6 then relaxed each, with or without a brief anneal, and kept whichever of 50 or more local disturbances lowered it, and r²SCAN+rVV10 relaxed it to zero stress. This case tried 5 of them, with their atoms relaxed again in VASP.", "check_against_measurements": "This case has no verdict of its own. r²SCAN+rVV10's medians, with zero-point energy, were compared with measurements by marks that were set beforehand. For He, Ne, H₂, O₂, Ar and N₂ in plain, melt-quenched amorphous SiO₂ they're 0.07 eV from silica glass's heats of solution on average, and five bind too strongly. That passes the mark of 0.1 eV, but is 64% of their mean size, so it shows little more than that they're small. SiO₂ of ordinary density that was built by bond switching does the same.", "known_errors": "These are in r²SCAN+rVV10, with percentages of the values' mean size. A case's cells scatter by 0.12 eV (33%) on average, as a standard deviation, so a median of five is itself rough. In cells of 22 films, nearly all of light elements, eight k-points, relaxing at the final settings, or single points in a second code (our DFT code) each moved the value by at most 0.006 eV (under 2%) on average, as did eight copies of the cell with one molecule, in the learned potential. A harder search from another seed found a site more than 0.05 eV lower in 1 of 30 cells, by 0.38 eV (57% of that one).", "film_alone": {"atoms_in_a_cell": {"Si": 36, "F": 8, "O": 68}, "density_g_per_cm3": 2.19, "median_gap_at_Γ_eV": {"r²SCAN+rVV10": 6.45, "rev-vdW-DF2": 5.65, "PBE0-D3(BJ)": 8.45, "r²SCAN": 6.57}}, "definitions": "A cell's energy of solution is that of moving one molecule or atom from the vacuum to the lowest site found in that cell, and is negative where it binds. The gas has to stay whole, with no new covalent bond, though it may bind to a metal's ion, and H₂O, NH₃, HF and H₂ to any cation. The potential relaxed it from dozens of starts in each cell, and r²SCAN+rVV10 from the lowest few of those. A real film also has rare sites that cells so small lack, which could hold the first of a gas more tightly. The gas's vibrations are harmonic, with the film held. One whose force constant is negative or under 0.05 eV/Å² is listed as soft, and is raised to that wherever it's used. The film's strain energy is that of its atoms as they stand, with the gas taken away, minus the relaxed film's. Two of the film's atoms count as bonded up to 0.33 Å beyond their covalent radii's sum, but not a metal to a metal, Si or Ge, nor two cations that only share an edge. A bond is listed as broken or made only if their distance also changes by more than 0.5 Å.", "cells_with_a_value": 5, "median_energy_of_solution_eV": {"r²SCAN+rVV10": -0.04, "rev-vdW-DF2": -0.06, "PBE0-D3(BJ)": -0.05, "r²SCAN": -0.01}, "methods_with_dispersion_agree": {"on_the_sign": true, "spread_eV": 0.02}, "r²SCAN+rVV10's_median_with_the_gas's_zero-point_energy_eV": -0.03, "by_cell": {"cell 1": {"energy_above_the_free_gas_eV": {"r²SCAN+rVV10": -0.05, "rev-vdW-DF2": -0.06, "PBE0-D3(BJ)": -0.05, "r²SCAN": -0.01}, "r²SCAN+rVV10": {"zero-point_energy_above_the_free_gas's_eV": 0.01, "gas's_wavenumbers_per_cm": ["soft", "soft", 70], "nearest_contacts_Å": "He···O 3.18, He···F 3.22, He···O 3.23, He···O 3.29, He···O 3.44, He···O 3.48", "gas's_Bader_charge": -0.01, "from_its_centre_to_the_untouched_film's_nearest_atom_Å": 3.17, "film's_largest_move_Å": "O 0.01", "film's_strain_energy_eV": 0.0, "film's_bonds_changed": "none", "film's_atoms_within_4_Å_of_that_centre": "O -1.73 -2.18 1.53; F -0.79 2.49 -1.87; O -3.11 -0.03 0.86; O 1.73 -0.23 2.79; O 2.45 -2.13 1.14; O 3.22 1.28 0.32; O 2.47 1.14 -2.26; O -1.31 -3.02 -1.45; O 1.65 2.29 2.22; O 3.36 -1.00 -1.02; O -0.41 1.16 3.44; Si 1.20 1.20 3.31; Si 3.50 0.60 -1.12; Si -2.93 -1.20 1.97; Si 1.94 -1.81 2.62; Si -0.62 -3.26 2.00; O 0.54 -2.57 2.88; O 0.02 -3.89 0.67"}}, "cell 2": {"energy_above_the_free_gas_eV": {"r²SCAN+rVV10": -0.04, "rev-vdW-DF2": -0.06, "PBE0-D3(BJ)": -0.05, "r²SCAN": -0.01}, "r²SCAN+rVV10": {"zero-point_energy_above_the_free_gas's_eV": 0.01, "gas's_wavenumbers_per_cm": ["soft", "soft", 90], "nearest_contacts_Å": "He···F 3.01, He···O 3.14, He···O 3.19, He···O 3.21, He···F 3.36, He···O 3.38", "gas's_Bader_charge": 0.0, "from_its_centre_to_the_untouched_film's_nearest_atom_Å": 3.01, "film's_largest_move_Å": "F 0.01", "film's_strain_energy_eV": 0.0, "film's_bonds_changed": "none", "film's_atoms_within_4_Å_of_that_centre": "F 1.82 -2.13 1.12; O -1.72 1.93 1.78; O 0.11 3.17 0.31; O -0.58 -2.23 -2.23; F -0.10 -1.56 2.98; O -1.55 -3.00 0.12; O -1.87 -0.06 -2.91; Si -1.46 3.11 0.74; O -3.64 -0.25 0.64; O -2.33 2.84 -0.59; Si -0.76 -3.45 -1.21; O 2.49 1.78 2.40; Si -1.14 -1.38 -3.46; O 3.58 1.59 -0.01; Si 3.37 -1.86 0.95; O 2.02 3.07 -1.53"}}, "cell 3": {"energy_above_the_free_gas_eV": {"r²SCAN+rVV10": -0.04, "rev-vdW-DF2": -0.06, "PBE0-D3(BJ)": -0.05, "r²SCAN": -0.01}, "r²SCAN+rVV10": {"zero-point_energy_above_the_free_gas's_eV": 0.01, "gas's_wavenumbers_per_cm": ["soft", "soft", 90], "nearest_contacts_Å": "He···O 3.16, He···O 3.20, He···O 3.24, He···O 3.33, He···O 3.35, He···O 3.40", "gas's_Bader_charge": -0.01, "from_its_centre_to_the_untouched_film's_nearest_atom_Å": 3.16, "film's_largest_move_Å": "F 0.01", "film's_strain_energy_eV": 0.0, "film's_bonds_changed": "none", "film's_atoms_within_4_Å_of_that_centre": "O 2.95 0.55 1.01; O -2.01 -1.95 -1.55; O 1.20 2.17 2.09; O -1.44 1.78 2.42; O -1.19 -3.05 0.72; O -1.37 3.11 0.21; O 3.10 -1.61 -0.35; Si -1.28 -3.23 -0.86; F 0.18 -3.30 -1.44; O -1.28 -1.68 2.92; O -3.30 1.36 0.55; Si -2.37 2.44 1.30; Si 0.01 1.86 3.14; O 2.12 2.05 -2.22; Si 2.75 1.96 1.75; O 0.23 0.40 3.79; O -0.27 3.12 -2.27; Si 3.87 -0.24 -0.06; Si -1.61 3.33 -1.39; O -2.72 2.25 -1.86"}}, "cell 4": {"energy_above_the_free_gas_eV": {"r²SCAN+rVV10": -0.04, "rev-vdW-DF2": -0.05, "PBE0-D3(BJ)": -0.04, "r²SCAN": 0.0}, "r²SCAN+rVV10": {"zero-point_energy_above_the_free_gas's_eV": 0.02, "gas's_wavenumbers_per_cm": [70, 100, 140], "nearest_contacts_Å": "He···O 2.92, He···F 2.98, He···O 2.99, He···O 3.02, He···O 3.06, He···O 3.13", "gas's_Bader_charge": -0.01, "from_its_centre_to_the_untouched_film's_nearest_atom_Å": 2.91, "film's_largest_move_Å": "O 0.01", "film's_strain_energy_eV": 0.0, "film's_bonds_changed": "none", "film's_atoms_within_4_Å_of_that_centre": "O 2.26 -1.36 -1.26; F -0.49 -0.99 2.77; O -2.87 -0.82 -0.02; O -2.22 0.93 -1.82; O 2.94 -0.03 0.85; O -0.05 1.54 2.73; O -0.99 2.94 -0.53; Si -2.84 -0.54 -1.61; Si 3.30 -0.27 -0.69; Si -1.52 2.38 -1.95; O -1.95 -1.70 -2.28; O 3.17 1.13 -1.51; O -0.27 2.22 -2.96; Si -0.33 0.28 3.70; O 0.89 3.50 1.20; O -0.76 -3.65 -0.80; O 0.47 -2.52 -2.83; Si 1.11 2.66 2.55; Si -0.97 -2.99 -2.28; Si 2.03 -2.19 -2.63"}}, "cell 5": {"energy_above_the_free_gas_eV": {"r²SCAN+rVV10": -0.04, "rev-vdW-DF2": -0.05, "PBE0-D3(BJ)": -0.05, "r²SCAN": -0.01}, "r²SCAN+rVV10": {"zero-point_energy_above_the_free_gas's_eV": 0.01, "gas's_wavenumbers_per_cm": ["soft", 60, 90], "nearest_contacts_Å": "He···O 3.14, He···F 3.20, He···O 3.22, He···O 3.22, He···O 3.27, He···F 3.35", "gas's_Bader_charge": -0.01, "from_its_centre_to_the_untouched_film's_nearest_atom_Å": 3.12, "film's_largest_move_Å": "O 0.03", "film's_strain_energy_eV": 0.0, "film's_bonds_changed": "none", "film's_atoms_within_4_Å_of_that_centre": "O 0.65 2.82 1.22; F 0.08 0.56 3.15; O -2.11 -0.61 2.35; O 1.28 -0.80 -2.84; O -0.55 -2.54 -1.98; F 1.34 2.78 -1.30; O 1.84 -2.68 -1.04; O 0.12 -1.99 2.79; Si -0.79 -0.75 3.26; Si 0.99 -2.33 -2.36; O 2.95 1.81 0.45; Si 1.87 2.96 0.17; O -2.76 -1.16 -1.83; O -2.18 -2.79 0.15; Si -2.06 -2.56 -1.44; O 0.47 -3.84 0.92"}}}, "run_times": ["r²SCAN+rVV10 relaxation and vibrations of the free gas, in VASP (1 atoms): 45 s on 16 vCPUs (AMD EPYC).", "single points in r²SCAN+rVV10, then rev-vdW-DF2, then r²SCAN, then PBE0-D3(BJ), in VASP, 16 runs (1 to 113 atoms): 185 to 2,570 s each on 16 vCPUs (AMD EPYC, Intel Xeon).", "r²SCAN+rVV10 relaxation of the film alone, in VASP, 6 runs (112 atoms): 262 to 528 s each on 16 vCPUs (AMD EPYC).", "the search for sites and paths with the learned potential PET-MAD-S 1.6, 5 runs (113 atoms): 306 to 2,448 s each on 16 vCPUs (AMD EPYC, Intel Xeon).", "r²SCAN+rVV10 relaxation of the gas at a site, in VASP, 20 runs (113 atoms): 155 to 617 s each on 16 vCPUs (AMD EPYC, Intel Xeon).", "r²SCAN+rVV10 search for the saddle at a top, in VASP, 23 runs (113 atoms): 307 to 1,102 s each on 16 vCPUs (AMD EPYC, Intel Xeon).", "r²SCAN+rVV10 relaxations from both sides of the highest top, in VASP, 5 runs (113 atoms): 842 to 1,480 s each on 16 vCPUs (AMD EPYC, Intel Xeon).", "single points in r²SCAN+rVV10, in VASP, 10 runs (112 atoms): 264 to 373 s each on 16 vCPUs (AMD EPYC, Intel Xeon).", "r²SCAN+rVV10 vibrations of the gas in the held film, in VASP, 10 runs (113 atoms): 317 to 590 s each on 16 vCPUs (AMD EPYC, Intel Xeon)."]}